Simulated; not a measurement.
{"formula": "Ba3NiNb2O9", "space_group": "P-3m1", "property": "lattice thermal conductivity", "of": {"temperature_K": 300}, "method": {"name": "the phonons' Boltzmann equation with three-phonon, four-phonon and isotope scattering but none by spins, and wave-like tunnelling between branches, on forces from r²SCAN+U", "program": "The DFT code, phono3py 4.13 and FourPhonon 1.3, with our own scripts for the force constants", "known_error": "In our test of r²SCAN near 300 K on 44 crystals that are bonded in three dimensions, it lay typically 13% above single crystals' measured values and 50% above polycrystals', and one in ten was off by a factor of 2. None of those was a metal or a magnet, or held hydrogen."}, "notes": ["The crystal is taken as perfectly ordered, and any mixing of its elements on one kind of site, as in a solid solution, would usually lower the conductivity, and greatly if their masses differ widely.", "The conductivity is a mean over directions, for the perfect lattice as it is at 0 K, whether or not that survives to this temperature.", "The force constants were fitted to the forces in 44 randomly displaced supercells, with Born charges found by perturbation theory with PBEsol+U, on the crystal as relaxed in that, with a U of 6.2 eV on Ni.", "The strongest bonds set the cubic forces' share, which says little of a loosely held atom.", "The carriers' medians are weighted by the heat that each mode carries, and that of the free path needn't be the product of the other two. These medians follow whichever modes still carry the heat, so more scattering can raise them.", "Branches are counted from the lowest at each wavevector.", "The phonons' mesh has 567 wavevectors, and a listed mode's share of the heat is that of all its equivalent wavevectors together. The modes nearest Γ also stand for the longer waves that the mesh misses, so their shares, and those of the lowest frequencies, depend on the mesh.", "Tunnelling between branches is in the conductivity, and is left out of the shares of the heat and of the medians.", "The grains' walls are taken to scatter every phonon. The values by axis within one grain have the bulk crystal's tunnelling.", "An element's sites are numbered in the order in which the structure lists them.", "The heat capacity and the diffusivity too are the vibrations' alone.", "Wavevectors q are in the reciprocal axes of the conventional cell.", "The remaining notes are on the crystal's structure and ground state.", "In our tests on oxides of divalent Mn or Ni, the gap in r²SCAN with a U was mostly too narrow, by up to 1.8 eV.", "r²SCAN+U can choose the wrong magnetic order, or give one to a crystal that really has none."], "values": {"conductivity_W_per_m_K": 5.2, "conductivity_by_axis_W_per_m_K": {"a": 5.4, "b": 5.4, "c": 4.8}, "isotopically_pure_conductivity_W_per_m_K": 5.2, "conductivity_in_100_nm_grains_W_per_m_K": 3.6, "conductivity_by_axis_within_one_100_nm_grain_W_per_m_K": {"a": 3.8, "b": 3.8, "c": 3.2}, "frequency_below_which_heat_is_carried_in_100_nm_grains_cm-1": {"50%": 89, "90%": 314}, "percent_of_heat_by_the_lowest_three_branches_in_100_nm_grains": 50, "lattice_thermal_diffusivity_mm2_per_s": 2.1, "isochoric_heat_capacity_MJ_per_m3_K": 2.48, "heat_carriers": {"median_free_path_nm": 33, "median_speed_km_per_s": 2.9, "median_lifetime_ps": 11, "percent_of_heat_capacity_that_carries_half_the_heat": 0.66}, "frequency_below_which_heat_is_carried_cm-1": {"50%": 62, "90%": 249}, "percent_of_heat_by_frequency_cm-1": {"0 to 50": 38, "50 to 100": 29, "100 to 150": 6, "150 to 200": 12, "200 to 250": 5, "250 to 300": 2, "300 to 350": 4, "over 350": 4}, "percent_of_heat_by_branch": {"1": 16, "2": 23, "3": 27, "4": 1, "5": 1, "6": 1, "7 to 45": 32}, "modes_that_carry_the_most_heat": [{"branch": 3, "at": "q = (1/9, 0, 0)", "equivalent_wavevectors": 6, "frequency_cm-1": 47, "speed_km_per_s": 6.1, "lifetime_ps": 33, "percent_of_heat": 10.1}, {"branch": 3, "at": "q = (0, 0, 1/7)", "equivalent_wavevectors": 2, "frequency_cm-1": 44, "speed_km_per_s": 6.2, "lifetime_ps": 44, "percent_of_heat": 4.6}, {"branch": 2, "at": "q = (1/9, 0, 0)", "equivalent_wavevectors": 6, "frequency_cm-1": 26, "speed_km_per_s": 3.4, "lifetime_ps": 43, "percent_of_heat": 4.2}, {"branch": 3, "at": "q = (1/9, 0, 1/7)", "equivalent_wavevectors": 6, "frequency_cm-1": 62, "speed_km_per_s": 5.6, "lifetime_ps": 18, "percent_of_heat": 3.9}, {"branch": 2, "at": "q = (0, 1/9, 1/7)", "equivalent_wavevectors": 6, "frequency_cm-1": 37, "speed_km_per_s": 3.4, "lifetime_ps": 41, "percent_of_heat": 3.3}, {"branch": 1, "at": "q = (0, 1/9, 1/7)", "equivalent_wavevectors": 6, "frequency_cm-1": 36, "speed_km_per_s": 3.4, "lifetime_ps": 38, "percent_of_heat": 3.0}, {"branch": 2, "at": "q = (1/9, 0, 1/7)", "equivalent_wavevectors": 6, "frequency_cm-1": 37, "speed_km_per_s": 3.5, "lifetime_ps": 34, "percent_of_heat": 2.8}, {"branch": 3, "at": "q = (0, 1/9, 1/7)", "equivalent_wavevectors": 6, "frequency_cm-1": 59, "speed_km_per_s": 5.4, "lifetime_ps": 13, "percent_of_heat": 2.6}], "heat_capacity_weighted_anharmonic_linewidth_percent_of_frequency": 2.0, "cubic_forces_at_classical_thermal_displacements_percent_of_harmonic": 14, "four_phonon_percent_of_heat_carrying_phonons_scattering": 6, "tunnelling_percent_of_conductivity": 9}, "structure": {"cell": {"a": 5.767, "c": 7.084}, "sites": [["Ba", "1a", 0, 0, 0], ["Ba", "2d", "1/3", "2/3", 0.3357], ["Ni", "1b", 0, 0, 0.5], ["Nb", "2d", "1/3", "2/3", 0.8214], ["O", "3e", 0.5, 0, 0], ["O", "6i", 0.1713, 0.8287, 0.6741]], "relaxed_in": "r²SCAN+U (U = 2.4 eV on Ni)", "starting_structure": "a calculated one from the Open Quantum Materials Database"}, "ground_state": {"method": "r²SCAN+U", "program": "dft", "energy_above_hull_meV_per_atom": 0, "magnetic_order": "antiferromagnetic"}, "notes_on_the_results": {"notes": ["The forces are those of the antiferromagnetic state that was calculated, at 0 K. Its spins then have less symmetry than the crystal, so the fit averages the force constants over their domains, and misses the harmonic forces by 0.4%. Heat that the spins carry is left out, and so is their scattering of phonons. That scattering would lower the lattice's part, above all where the spins are disordered. In our test at 300 K, MnF₂, MnO and MnTe, and NiO and Fe₂O₃ with a U, came out at 0.7 to 1.4 times their measured conductivities, but Cr₂O₃ at 3.4 times.", "The conductivity would be 6% higher without four-phonon scattering, and unchanged in the relaxation-time approximation.", "Our own correction for the longest sound waves, which phono3py's mesh samples poorly, gives 14% of the conductivity.", "Tunnelling isn't calculated again for the mean values without four-phonon scattering, with one isotope of each element and in grains, but is held at 0.49 W/(m K).", "By the fitted force constants, the lowest optical mode at Γ is 100 cm⁻¹, moving the atoms mostly along c, with 94% of its kinetic energy on Ba (69% on Ba1 and 25% on Ba2); and the lowest mode of the waves that double the cell, at A, is 61 cm⁻¹, moving the atoms mostly perpendicular to c, with 65% of its kinetic energy on Ba (35% on Ba1 and 30% on Ba2), 25% on Nb and 10% on O.", "A separate calculation of its harmonic spectrum, by frozen waves, found no imaginary mode at its own wavevectors."]}, "run_times": {"this_property": ["Drawing of randomly displaced supercells: 3 s on 4 vCPUs (AMD EPYC).", "r²SCAN+U single point, 48 runs (spin-polarised): from 22 s (150 atoms, 1 k-point) to 2.7 min (150 atoms, 6 k-points) on 16 vCPUs (AMD EPYC), summing to 47 min.", "PBEsol+U single point (30 atoms, 24 k-points, spin-polarised): 20 s on 4 vCPUs (AMD EPYC).", "PBEsol+U single point (30 atoms, 96 k-points, spin-polarised): 19 s on 16 vCPUs (AMD EPYC).", "PBEsol+U relaxation (30 atoms, 24 k-points, spin-polarised, 6 steps): 14 s on 16 vCPUs (AMD EPYC).", "PBEsol+U single point with band energies, 2 runs (30 atoms, 96 k-points, spin-polarised): 23 s (bands at 27 k-points) and 63 s (bands at 72 k-points) on 16 vCPUs (AMD EPYC).", "PBEsol+U DFPT permittivity and Born charges with their ground state (30 atoms, 24 k-points, 48-point k-mesh for the field's response in a reduced basis, spin-polarised): 5.7 min on 16 vCPUs (AMD EPYC).", "phono3py and FourPhonon, phonon Boltzmann transport with three-phonon scattering and randomly sampled four-phonon processes, after a fit of force constants to given forces (15 atoms, 567 three-phonon q-points): 4.1 min on 16 vCPUs (Intel Xeon).", "Together these used 16 vCPU-hours."]}}